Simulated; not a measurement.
{"material": "amorphous SiO₂/largely crystalline HfO₂ with an oxide layer of 75% Zr and 25% Pb", "family": "dipole layers between amorphous silica and largely crystalline hafnia", "design": {"dopant": "Zr", "codopant": "Pb", "share": 25}, "added_cations_1e14_per_cm2": {"Pb": 1.81, "Zr": 5.44}, "method": "Learned potentials made this structure. NEP89 quenched the two films, and PET-MAD relaxed them, and then, with every mass set to 25 u, melted the middle of the stack at 5000 K, held it at 3200 K for 4.5 ps, cooled it to 1400 K in 9 ps and then to 100 K, and relaxed it. r²SCAN at 500 eV (PAW, Γ point, dipole correction) then relaxed it for up to 12 steps, towards 0.12 eV/Å. Atoms tagged 0 stayed where the potentials put them, and those tagged 2 moved as one body. The undoped stacks' and crystalline oxides' values were calculated beforehand in the DFT code, with the same PAW files. A threshold shift is the vacuum step of a blank, which is the same stack with a layer of HfO₂, less this stack's.", "check_against_measurements": "This method missed its check: for six elements, differences between mean shifts were 0.32 V off, where 0.25 was allowed and predicting no change gives 0.44. That supports a large change's direction, and not its size. The other quantities are unchecked. No measured shift was compared for Pb. No measured shift was compared for Zr.", "limits": "There is no silicon channel, gate metal or fixed charge, and the layer was put at the interface by hand. The potentials have no explicit long-range electrostatics. PET-MAD's energies favour large dipoles more than r²SCAN's do, so it probably exaggerates differences between layers. The slab's free faces can set its gap. The melt's height is fixed by an assumed volume for each oxide, which the added thickness mostly repeats.", "note": "This is one small glass. Its step scatters from glass to glass by 0.6 to 1.2 V, depending on the layer, so only the mean of many is a prediction. A state's shares are as the DFT code divides it among the atoms, and another division would give other shares.", "zero_of_the_shifts": "The blank only adds HfO₂ to HfO₂, which should shift nothing, yet its vacuum step lies 0.26 ± 0.05 V from that of the stack with no layer, for an unknown cause. So the zero of these shifts is unsure by about that much, and those from the blank were mostly more negative than the measured ones. This layer's mean shift is negative from the blank and positive from the stack with no layer, so the calculation doesn't show which way it moves a threshold.", "threshold_shift_of_all_cells_V": {"mean": -0.246, "standard_error": 0.059, "cells": 128, "mean_from_the_stack_with_no_layer": 0.019}, "r2SCAN": {"vacuum_step_hafnia_less_silica_eV": -0.907, "slab_gap_eV": 4.211, "highest_filled_state_shares": {"Si": 0.0, "O": 0.95, "Hf": 0.04, "Zr": 0.0, "Pb": 0.0}, "lowest_empty_state_shares": {"Si": 0.02, "O": 0.37, "Hf": 0.03, "Zr": 0.55, "Pb": 0.03}, "threshold_shift_V": -0.946, "largest_force_left_eV_per_angstrom": 0.393, "dopants": {"Pb": {"effective_coordination_number": 4.7, "oxygen_bond_angstrom": 2.502, "share_of_its_oxygens_on_Si": 0.5, "share_of_its_oxygens_on_Hf": 0.3}, "Zr": {"effective_coordination_number": 5.06, "oxygen_bond_angstrom": 2.059, "share_of_its_oxygens_on_Si": 0.42, "share_of_its_oxygens_on_Hf": 0.46}}, "Si_O_Si_bridges": 41, "oxygens_on_one_Si": 14, "O_O_bonds": 0}, "structure_from_the_learned_potentials": {"cell_angstrom": [10.5, 10.5, 29.0], "elements": "Si Si Si O O O O O Si O O O O O O O O O Si O Si O O O Si O O O O O Si O Si O O Si Si O Si Si Si O O O Si O O O Si O O Si O Si Si O O O O O O O O Si O O O Si Si O Si Si Hf O O Hf Hf O Hf O O O O O O Hf O Hf O Hf Hf O O Hf Hf O O O O Hf O O Hf O O O O Hf Hf Hf O Hf O O O O O Hf O O O O O Hf O Hf Hf O Hf O O O Hf O Hf O O O O O Hf O O O O Zr O O O O O Zr Pb O O O O Pb O O Zr Zr Zr O Zr O", "tags": "1010001100100101101101001010101101011000111101100110110100011001010110001221222122211212222212121222111211211122111121211121212211112222212111211111111111111111111111", "positions_angstrom": [[4.564, 8.982, 10.828], [5.356, 6.507, 5.742], [5.183, 2.6, 8.861], [4.18, 5.397, 5.581], [1.628, 4.806, 5.509], [1.114, 8.47, 7.676], [4.983, 4.273, 8.905], [9.451, 1.158, 16.443], [8.049, 5.33, 5.954], [6.78, 2.412, 8.407], [8.201, 2.802, 10.929], [6.089, 2.103, 5.89], [2.906, 4.525, 7.805], [2.797, 1.078, 12.185], [0.042, 10.028, 5.877], [1.273, 2.89, 17.283], [7.457, 8.975, 13.719], [6.75, 5.894, 5.149], [3.63, 5.323, 8.969], [5.546, 9.376, 12.019], [1.043, 8.726, 6.084], [5.371, 8.087, 9.723], [2.514, 9.02, 5.525], [9.442, 9.755, 8.21], [0.397, 1.73, 9.415], [4.476, 9.098, 7.428], [3.926, 10.263, 10.111], [7.927, 3.803, 6.462], [9.82, 0.846, 10.37], [8.487, 1.21, 6.659], [9.313, 3.973, 10.606], [1.93, 1.454, 9.806], [0.017, 8.71, 8.834], [3.864, 5.889, 12.979], [3.513, 2.834, 5.868], [8.764, 1.415, 11.544], [8.199, 2.145, 16.111], [0.571, 7.324, 5.423], [4.574, 1.642, 6.241], [4.758, 7.742, 8.262], [3.286, 1.146, 10.621], [6.717, 1.55, 16.434], [4.503, 2.208, 10.313], [3.271, 8.199, 11.386], [0.358, 5.767, 5.862], [0.066, 3.257, 9.819], [0.944, 8.917, 10.148], [5.62, 6.753, 7.325], [9.351, 6.058, 8.388], [1.852, 4.292, 12.78], [8.804, 5.047, 9.527], [4.083, 9.208, 5.847], [3.096, 5.215, 10.487], [2.576, 5.536, 12.014], [9.804, 0.37, 7.081], [9.648, 7.408, 9.196], [4.896, 7.964, 5.123], [0.142, 5.61, 7.483], [4.504, 1.344, 7.846], [7.536, 0.557, 12.169], [8.212, 6.533, 14.425], [0.369, 1.413, 7.786], [4.37, 0.25, 5.424], [7.744, 7.977, 14.953], [9.456, 5.36, 5.127], [1.388, 6.662, 11.825], [3.315, 7.041, 8.428], [1.65, 8.223, 11.436], [6.509, 10.116, 13.091], [8.207, 6.273, 7.274], [3.06, 4.377, 6.182], [7.349, 2.369, 6.871], [6.401, 7.702, 18.161], [9.971, 5.278, 23.821], [6.474, 8.085, 23.876], [7.968, 10.108, 19.81], [1.225, 9.236, 23.445], [9.973, 0.028, 23.822], [8.222, 3.986, 23.45], [4.866, 1.118, 18.183], [1.223, 7.766, 22.055], [1.221, 5.242, 21.863], [2.972, 5.278, 23.817], [2.808, 4.067, 19.465], [3.017, 10.041, 16.462], [2.973, 1.402, 22.347], [3.386, 4.705, 15.506], [8.225, 9.235, 23.45], [6.47, 2.836, 23.877], [6.472, 1.399, 22.352], [1.222, 3.986, 23.445], [8.22, 2.515, 22.063], [7.884, 6.06, 17.756], [2.974, 6.652, 22.347], [8.319, 5.294, 19.645], [4.731, 10.492, 21.864], [6.249, 9.032, 19.847], [2.974, 8.088, 23.872], [4.728, 5.242, 21.865], [4.723, 3.986, 23.447], [4.896, 3.842, 18.083], [3.011, 6.445, 20.286], [1.272, 10.326, 19.842], [8.224, 7.765, 22.061], [0.804, 10.297, 14.957], [8.478, 3.094, 14.822], [8.222, 5.239, 21.867], [3.014, 7.99, 17.492], [4.888, 0.321, 16.27], [2.952, 4.019, 17.364], [4.726, 7.766, 22.059], [9.971, 1.4, 22.349], [2.828, 9.113, 19.284], [8.254, 1.263, 18.742], [8.264, 3.323, 17.333], [6.516, 6.456, 20.041], [8.222, 10.49, 21.867], [6.44, 2.402, 18.537], [6.472, 5.276, 23.824], [9.924, 9.404, 19.469], [2.005, 5.861, 17.776], [10.208, 5.021, 15.164], [1.221, 10.491, 21.863], [10.046, 2.294, 18.438], [9.976, 8.088, 23.873], [4.572, 10.295, 19.669], [4.727, 9.236, 23.447], [1.221, 2.515, 22.056], [1.311, 5.459, 19.682], [4.949, 9.134, 17.649], [6.317, 1.118, 20.225], [10.066, 4.126, 19.259], [6.474, 6.65, 22.35], [4.724, 2.517, 22.057], [9.972, 6.651, 22.348], [6.473, 0.026, 23.826], [2.974, 0.029, 23.815], [9.703, 4.52, 12.067], [2.971, 2.838, 23.871], [4.616, 6.604, 18.144], [4.708, 5.201, 19.675], [2.949, 0.992, 20.256], [9.973, 2.838, 23.874], [9.971, 6.446, 20.221], [1.079, 9.1, 12.65], [1.748, 1.112, 16.191], [3.385, 7.482, 15.603], [5.605, 0.238, 14.289], [1.428, 2.248, 14.37], [6.442, 7.721, 15.917], [9.105, 8.553, 15.66], [9.834, 9.525, 17.287], [0.666, 7.406, 14.957], [6.785, 3.924, 19.791], [0.8, 0.501, 17.96], [9.863, 1.689, 12.756], [6.178, 4.925, 15.331], [3.68, 3.0, 13.813], [10.371, 1.431, 20.215], [3.636, 1.979, 15.993], [4.609, 6.122, 14.865], [8.065, 5.084, 15.825], [10.472, 3.735, 13.732], [0.934, 8.292, 17.159], [1.012, 0.529, 13.158], [7.938, 9.086, 17.97]]}, "structure_after_r2SCAN": {"cell_angstrom": [10.5, 10.5, 29.0], "elements": "Si Si Si O O O O O Si O O O O O O O O O Si O Si O O O Si O O O O O Si O Si O O Si Si O Si Si Si O O O Si O O O Si O O Si O Si Si O O O O O O O O Si O O O Si Si O Si Si Hf O O Hf Hf O Hf O O O O O O Hf O Hf O Hf Hf O O Hf Hf O O O O Hf O O Hf O O O O Hf Hf Hf O Hf O O O O O Hf O O O O O Hf O Hf Hf O Hf O O O Hf O Hf O O O O O Hf O O O O Zr O O O O O Zr Pb O O O O Pb O O Zr Zr Zr O Zr O", "tags": "1010001100100101101101001010101101011000111101100110110100011001010110001221222122211212222212121222111211211122111121211121212211112222212111211111111111111111111111", "positions_angstrom": [[4.807, 9.055, 10.807], [5.356, 6.507, 5.742], [5.205, 2.662, 8.792], [4.18, 5.397, 5.581], [1.628, 4.806, 5.509], [1.114, 8.47, 7.676], [5.073, 4.33, 8.709], [10.393, 1.768, 16.112], [8.049, 5.33, 5.954], [6.78, 2.412, 8.407], [8.571, 2.855, 10.991], [6.089, 2.103, 5.89], [2.906, 4.525, 7.805], [3.046, 1.044, 12.078], [0.042, 10.028, 5.877], [2.244, 3.257, 17.086], [7.974, 8.908, 13.383], [6.75, 5.894, 5.149], [3.716, 5.348, 8.879], [5.852, 9.26, 12.001], [1.043, 8.726, 6.084], [5.436, 8.039, 9.698], [2.514, 9.02, 5.525], [9.442, 9.755, 8.21], [0.64, 1.722, 9.365], [4.476, 9.098, 7.428], [4.458, 10.436, 10.087], [7.927, 3.803, 6.462], [10.114, 0.864, 10.341], [8.487, 1.21, 6.659], [9.664, 4.003, 10.582], [2.17, 1.312, 9.649], [0.017, 8.71, 8.834], [4.28, 6.246, 12.651], [3.513, 2.834, 5.868], [9.132, 1.441, 11.531], [8.982, 2.518, 15.857], [0.571, 7.324, 5.423], [4.574, 1.642, 6.241], [4.758, 7.742, 8.262], [3.514, 1.156, 10.529], [7.591, 1.771, 16.179], [4.544, 2.398, 10.26], [3.368, 8.55, 11.308], [0.358, 5.767, 5.862], [0.391, 3.266, 9.767], [0.95, 8.944, 10.136], [5.62, 6.753, 7.325], [9.351, 6.058, 8.388], [2.337, 4.517, 12.778], [8.964, 4.992, 9.527], [4.083, 9.208, 5.847], [3.3, 5.231, 10.41], [2.926, 5.737, 11.902], [9.804, 0.37, 7.081], [9.641, 7.414, 9.189], [4.896, 7.964, 5.123], [0.142, 5.61, 7.483], [4.504, 1.344, 7.846], [7.872, 0.534, 11.939], [9.451, 7.047, 14.529], [0.369, 1.413, 7.786], [4.37, 0.25, 5.424], [8.616, 8.434, 14.803], [9.456, 5.36, 5.127], [1.674, 6.784, 11.74], [3.315, 7.041, 8.428], [1.771, 8.364, 11.396], [6.962, 10.06, 12.892], [8.207, 6.273, 7.274], [3.06, 4.377, 6.182], [7.349, 2.369, 6.871], [7.337, 8.144, 17.955], [10.927, 5.766, 23.536], [7.43, 8.573, 23.591], [8.947, 10.533, 19.546], [2.18, 9.724, 23.16], [10.929, 0.516, 23.537], [9.177, 4.474, 23.165], [5.737, 1.576, 17.939], [2.179, 8.254, 21.77], [2.177, 5.73, 21.578], [3.927, 5.766, 23.531], [3.772, 4.512, 19.202], [3.866, 10.397, 16.338], [3.929, 1.891, 22.061], [4.215, 5.004, 15.172], [9.18, 9.723, 23.164], [7.425, 3.324, 23.592], [7.428, 1.887, 22.067], [2.178, 4.474, 23.159], [9.176, 3.003, 21.778], [8.744, 6.415, 17.523], [3.929, 7.14, 22.061], [9.247, 5.723, 19.406], [5.687, 10.98, 21.579], [7.204, 9.505, 19.615], [3.929, 8.576, 23.587], [5.684, 5.731, 21.58], [5.679, 4.474, 23.162], [5.841, 4.276, 17.764], [3.915, 6.906, 19.99], [2.214, 10.77, 19.578], [9.179, 8.253, 21.775], [1.633, 10.476, 15.028], [9.015, 3.457, 14.537], [9.178, 5.727, 21.581], [3.908, 8.357, 17.275], [5.735, 0.648, 16.076], [3.89, 4.411, 17.113], [5.681, 8.255, 21.773], [10.926, 1.888, 22.064], [3.755, 9.548, 19.037], [9.184, 1.654, 18.415], [8.969, 3.724, 17.044], [7.474, 6.917, 19.807], [9.178, 10.978, 21.582], [7.336, 2.82, 18.297], [7.428, 5.764, 23.538], [10.894, 9.85, 19.292], [2.941, 6.232, 17.477], [10.91, 5.106, 15.082], [2.177, 10.98, 21.577], [10.944, 2.723, 18.148], [10.932, 8.576, 23.588], [5.503, 10.736, 19.415], [5.682, 9.724, 23.162], [2.176, 3.003, 21.77], [2.246, 5.894, 19.417], [5.876, 9.564, 17.456], [7.272, 1.582, 19.957], [10.941, 4.566, 18.92], [7.43, 7.138, 22.065], [5.679, 3.005, 21.772], [10.928, 7.139, 22.063], [7.429, 0.514, 23.54], [3.93, 0.517, 23.53], [10.194, 4.607, 11.968], [3.926, 3.326, 23.585], [5.544, 7.032, 17.94], [5.664, 5.628, 19.403], [3.892, 1.451, 19.979], [10.929, 3.326, 23.589], [10.923, 6.877, 19.935], [1.186, 9.148, 12.671], [2.636, 1.485, 15.985], [4.372, 7.869, 15.396], [6.237, 0.303, 14.117], [2.026, 2.404, 14.166], [7.421, 8.148, 15.834], [9.831, 9.404, 15.266], [10.81, 9.882, 16.995], [1.288, 7.386, 14.798], [7.67, 4.373, 19.531], [1.656, 0.896, 17.702], [10.218, 1.688, 12.766], [7.028, 5.573, 14.794], [4.246, 3.225, 13.49], [11.304, 1.918, 19.925], [4.49, 2.319, 15.658], [5.276, 6.471, 14.421], [8.788, 5.456, 15.647], [10.994, 3.816, 13.626], [1.768, 8.553, 17.009], [1.387, 0.563, 13.212], [8.973, 9.38, 17.797]]}, "run_times": ["melt and quench of 2 cells with the learned potential PET-MAD, 64 runs (166 atoms): 2,293 to 5,320 s each on 4 vCPUs (AMD EPYC, Intel Xeon).", "r²SCAN relaxation, 128 runs (166 atoms): 128 to 1,080 s each on 16 vCPUs (AMD EPYC, Intel Xeon).", "HSE06 single point, 4 runs (166 atoms): 468 to 737 s each on 16 vCPUs (AMD EPYC, Intel Xeon)."]}